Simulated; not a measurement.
{"formula": "Li2TiGeO5", "space_group": "P4/nmm", "property": "the electronic and static permittivities, Born charges and optical vibrations at Γ", "method": {"name": "the dielectric response, starting from the crystal as relaxed in PBE+D3", "program": "our DFT code", "run_in": "PBE+D3", "as_run": ["Our DFT code calculated the response to a field and the vibrations at Γ by perturbation theory in PBE+D3, for the relaxed crystal."], "by_quantity": ["birefringence: PBE+D3, of the electrons alone, at long wavelengths; in size", "refractive index: PBE+D3, of the electrons alone, at long wavelengths"], "in_general": "Perturbation theory gives the electronic permittivity and, except in most magnets, the Born charges. Where it can't take the ground state's functional, another stands in. Harmonic vibrations give the ions' part. Against measurements, r²SCAN's electronic permittivity was typically 5% off (HSE06's 2%), at worst 31% high or 66% low, and the top frequency 3%. Across 120 crystals, r²SCAN's static permittivity was typically 4% off below 20, and 21% above. Our DFT code gives the electrons' response and force constants. A repeat uses VASP. Our own scripts take slopes where runs give only forces or Berry phases, impose symmetry and sum rules, find the modes, and apply Gonze and Lee's formulas."}, "notes": ["Our DFT code calculated the response to a field and the vibrations at Γ by perturbation theory in PBE+D3, for the relaxed crystal."], "caution": "Some of these results are doubtful; see the notes after them.", "values": {"electronic_permittivity": 3.75, "static_permittivity": null, "refractive_index": 1.936, "birefringence": 0.092, "lowest_optical_vibration_at_Γ_in_cm⁻¹": -58, "highest_vibration_at_Γ_without_the_longitudinal_shift_in_cm⁻¹": 834, "highest_vibration_at_Γ_with_the_longitudinal_shift_in_cm⁻¹": 911}, "structure": {"origin_choice": 2, "cell": {"a": 6.623, "c": 4.424}, "sites": [["Li", "4d", 0, 0, 0], ["Ti", "2c", 0.25, 0.25, 0.3906], ["Ge", "2b", 0.75, 0.25, 0.5], ["O", "2c", 0.25, 0.25, 0.7765], ["O", "8i", 0.25, 0.5361, 0.2622]], "relaxed_in": "PBE+D3", "starting_structure": "a calculated one from the Materials Project"}, "notes_on_the_results": {"notes": ["Electronic permittivity ε∞, with the ions held: 3.86 in the plane of a and b and 3.51 along c, with a mean of 3.75. Well below the gap and above the vibrations, the mean gives a refractive index of 1.936, and the birefringence is 0.092, with the lower index for a field along c.", "Born charges in e, as means over directions: Li +1.14 (principal values +0.97, +1.08 and +1.38), Ti +4.19 (principal values +3.41, +4.59 and +4.59), Ge +3.44 (principal values +2.33, +3.99 and +3.99), O1 −1.72 (principal values −3.03, −1.07 and −1.07), O2 −2.05 (principal values −3.35, −1.44 and −1.35).", "The static permittivity is too unsure to count as a result. A vibration at Γ is imaginary, at 58i cm⁻¹, so in PBE+D3 the crystal would distort, unless zero-point motion or heat holds it. The ions' response holds only at a minimum. Moving the atoms along the vibration at 58i cm⁻¹ would lower the space group to Aem2 or Pmn2_1, or further, depending on how its components are combined. From the electrons and the real vibrations alone, the static permittivity would be 11.5 in the plane of a and b and 9.33 along c, with a mean of 10.8.", "Optical vibrations at Γ, without the longitudinal shift, run from 58i to 834 cm⁻¹, and number 51. The lowest one's kinetic energy is 59% Li and 39% O, and the highest one's 87% O. With the field that a long polar wave brings, the highest frequency in any direction is 911 cm⁻¹, and that vibration's kinetic energy is 75% O and 20% Ti.", "By site, the lowest vibration's kinetic energy is 59% Li and 36% O1."], "on_the_method": {"caveats": ["The static permittivity is too unsure to count as a result. A vibration at Γ is imaginary, at 58i cm⁻¹, so in PBE+D3 the crystal would distort, unless zero-point motion or heat holds it."]}}, "run_times": {"this_calculation": ["Our DFT code, PBE+D3 DFPT Γ-point phonons, permittivity and Born charges with their ground state (18 atoms, 48 k-points, 96-point k-mesh for the field's response in a reduced basis): 81 s on 16 vCPUs (Intel Xeon)."]}}